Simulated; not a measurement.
{"material": "amorphous Zn₆₄Sn₂₉Ga₇ oxide", "nominal_atomic_percent": {"Ga": 3.01, "O": 56.99, "Sn": 12.47, "Zn": 27.53}, "how_its_cells_were_made": "The learned potential PET-MAD-S 1.6 cooled 6 melts of about 100 atoms (starting temperature 3200 to 3700 K) at 69 to 82 K/ps, with its pressure corrected to DFT's, to 45% of their starting temperature, and then to 300 K in a few ps. VASP, in r²SCAN+rVV10 without spin, then relaxed each glass's atoms and volume at 0 K. Springs kept the hot anions from pairing. So fast a quench leaves more disorder than a real glass has, and the composition may really crystallise or unmix.", "cell": "Number 4 of 6. One cell's values scatter about the glass's.", "atoms_in_the_cell": {"Ga": 2, "O": 57, "Sn": 13, "Zn": 28}, "structure": {"method": "A learned potential's quench, last relaxed in r²SCAN+rVV10 by our DFT code.", "cubic_cell_side_angstrom": 10.691, "positions_angstrom": {"Ga": [[1.92, 1.89, 2.22], [5.48, 4.13, 9.08]], "O": [[5.46, 2.16, 0.65], [9.66, 8.96, 1.34], [6.92, 2.68, 8.76], [2.02, 10.68, 6.01], [2.39, 4.76, 7.61], [4.19, 9.04, 10.62], [10.04, 9.61, 6.61], [8.95, 3.02, 10.58], [6.67, 2.68, 6.2], [4.87, 8.44, 4.91], [4.6, 0.04, 6.53], [5.86, 1.04, 4.35], [9.72, 7.25, 3.87], [10.49, 0.63, 9.18], [5.48, 10.25, 2.02], [10.59, 6.67, 6.83], [1.54, 9.37, 1.24], [6.74, 7.18, 2.84], [8.97, 4.44, 5.83], [3.83, 3.85, 10.28], [4.49, 2.74, 8.14], [2.02, 1.98, 8.8], [0.91, 2.27, 3.89], [10.28, 3.48, 8.14], [3.56, 2.69, 5.39], [6.89, 7.71, 10.31], [2.86, 7.63, 7.06], [2.77, 0.43, 3.25], [0.34, 1.83, 1.17], [2.89, 0.99, 0.76], [0.92, 4.28, 10.52], [7.78, 9.95, 4.13], [7.64, 10.62, 9.63], [4.99, 0.43, 9.25], [7.73, 7.8, 6.17], [5.36, 8.42, 8.24], [9.72, 8.72, 9.13], [1.16, 6.55, 2.05], [7.18, 10.52, 6.89], [4.49, 5.9, 1.82], [5.9, 3.4, 3.0], [4.21, 5.29, 4.88], [1.0, 4.7, 5.06], [6.25, 4.78, 0.01], [9.03, 6.14, 0.76], [7.91, 1.16, 1.67], [10.33, 9.95, 3.73], [3.65, 8.15, 2.56], [5.23, 5.51, 7.94], [9.56, 4.41, 2.7], [1.53, 8.18, 4.43], [2.77, 6.78, 10.0], [8.85, 2.06, 4.0], [9.01, 1.51, 6.84], [1.72, 9.37, 8.84], [8.0, 5.25, 8.34], [3.02, 3.41, 2.38]], "Sn": [[9.11, 8.74, 5.07], [8.36, 3.38, 7.46], [3.76, 1.82, 9.93], [8.94, 10.42, 8.14], [3.47, 9.89, 1.65], [4.76, 4.01, 1.42], [3.43, 8.29, 8.9], [0.18, 2.54, 9.89], [0.52, 8.35, 2.65], [10.13, 3.57, 4.41], [7.68, 1.07, 5.25], [6.08, 1.42, 2.43], [5.73, 1.24, 7.58]], "Zn": [[8.66, 6.28, 6.79], [6.03, 6.81, 1.05], [7.47, 1.68, 10.42], [8.21, 4.83, 10.32], [6.43, 6.8, 8.65], [4.63, 6.8, 3.71], [0.53, 4.88, 7.21], [0.78, 6.59, 5.01], [5.32, 3.57, 4.93], [3.76, 5.91, 6.69], [1.5, 0.33, 7.79], [5.85, 8.98, 6.45], [9.3, 2.6, 1.84], [0.95, 0.41, 4.52], [2.68, 4.04, 4.22], [2.99, 8.89, 5.52], [6.02, 9.51, 9.94], [8.44, 6.27, 2.67], [3.74, 0.79, 4.98], [8.92, 10.39, 2.37], [2.37, 5.02, 9.53], [8.8, 7.9, 10.63], [0.47, 8.22, 7.78], [0.36, 9.74, 10.42], [6.07, 8.99, 3.44], [2.89, 6.94, 1.23], [2.83, 2.97, 7.12], [0.06, 5.26, 1.21]]}}, "density": {"method": "The volume that VASP's r²SCAN+rVV10 gave after the learned potential's quench.", "known_error": "It was 4% from the measured density (root mean square) in 45 oxide glasses and dense films.", "g_per_cm3": 6.01}, "thermal_conductivity": {"method": "Calculated by the harmonic theory of Allen and Feldman, in r²SCAN+rVV10 without spin, by our plane-wave PAW DFT code. That relaxed the cell's atoms again at its volume, to 0.003 eV/Å, and found its force constants by perturbation theory, at 500 eV and Γ. They were interpolated to 4×4×4 wavevectors, with the long-ranged forces of the Born charges. A mode's diffusivity sums its couplings to the others by the heat flux, and we gave that sum's delta function a Gaussian's standard deviation of 0.97 meV, which is four spacings of the lower half of the modes. The modes have Bose–Einstein statistics, and the structure is frozen at every temperature. Anharmonicity, the long free paths of sound waves, any electrons' heat and a film's interfaces are left out.", "known_error": "It usually reads low, and it failed its check on films. For about 55 bulk oxide glasses at room temperature, it gave a median 0.8 of the measured value, and 0.65 to 1.1 for eight in ten. About a quarter of those were measured as diffusivities, which we multiplied by our own heat capacities. For 19 oxide and nitride films the median was 0.8 too, but that range was 0.5 to 1.6, and it predicted the changes between one laboratory's films no better than assuming none. In–Zn and In–Ga–Zn oxides read 0.45 to 0.75, and no oxide of Hf or Zr could be checked. Other temperatures are nearly unchecked, and the cold values can be much lower still, as Si₃N₄'s was at 100 K.", "at_300_k_w_per_m_k": 0.826, "along_x_y_and_z_at_300_k_w_per_m_k": [0.78, 0.822, 0.877], "by_temperature_w_per_m_k": {"100 K": 0.472, "150 K": 0.616, "200 K": 0.713, "250 K": 0.78, "300 K": 0.826, "400 K": 0.882, "500 K": 0.912, "600 K": 0.93}}, "dielectric_response": {"method": "Perturbation theory in r²SCAN+rVV10 by our DFT code, on a shifted 2×2×2 mesh, with the ions' part from the harmonic modes at Γ. One soft mode can dominate that part in a cell.", "known_error": "These weren't themselves checked against measurements. In 356 oxide cells both constants were a median 2% above those of a method in VASP, whose static constant erred by about 25% against measured oxides. That one was 1.6 to 1.8 times too high for five of nine films with much La or Zr, and only 0.4 to 0.6 of the four highest measured constants, those of Nb₂O₅, SrTa₂O₆, LaLuO₃ and a bismuth borate.", "electronic_dielectric_constant": 4.24, "static_dielectric_constant": 13.8, "mean_born_charges_e": {"Ga": 3.03, "O": -2.06, "Sn": 3.9, "Zn": 2.16}}, "run_times": ["r²SCAN+rVV10 relaxation, perturbation theory with a field and Allen–Feldman sums in our DFT code (100 atoms): 746 s on 16 vCPUs (AMD EPYC)."]}